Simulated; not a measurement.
{"formula": "Ca2CuFeO3Se", "space_group": "P4/nmm", "property": "pair of antisites", "of": {"defect": "two of Ca, Cu and Fe on each other's sites", "charge": 0}, "method": {"name": "r²SCAN supercell, relaxed in a fixed cell", "program": "dft", "known_error": "It wasn't checked against measurement; in our tests larger cells changed it by up to 0.52 eV, and may change it by more where the two atoms aren't neighbours or leave their sites."}, "notes": ["Only the neutral defect was calculated, though in a crystal with a gap a charged one may cost less.", "The remaining notes are on the crystal's structure and ground state.", "r²SCAN can choose the wrong magnetic order, or give one to a crystal that really has none."], "caution": "The crystal's structure or ground state is in some doubt; see the notes after the results.", "structure": {"origin_choice": 2, "cell": {"a": 3.835, "c": 15.341}, "sites": [["Ca", "2c", 0.25, 0.25, 0.199], ["Ca", "2c", 0.25, 0.25, 0.4158], ["Cu", "2a", 0.75, 0.25, 0], ["Fe", "2c", 0.25, 0.25, 0.6836], ["O", "2c", 0.25, 0.25, 0.5608], ["O", "4f", 0.75, 0.25, 0.2947], ["Se", "2c", 0.25, 0.25, 0.896]], "relaxed_in": "r²SCAN", "starting_structure": "a calculated one from the Open Quantum Materials Database"}, "values": {"energy_to_exchange_two_nearby_atoms_eV": null}, "ground_state": {"method": "r²SCAN", "program": "dft", "energy_above_hull_meV_per_atom": 11, "magnetic_order": "antiferromagnetic"}, "notes_on_the_results": {"notes": ["Its energy isn't settled. The crystal itself has a lower form, into which the defect lets it relax. With both atoms back on their own sites, the supercell of 128 atoms relaxes to 2 meV per atom under the crystal, or 0.30 eV in all. There O has moved furthest, by 0.26 Å, and to within 0.1 Å the space group is P-42_1m. In a supercell of 128 atoms that repeats every 10.8 Å, the calculation gave 2.04 eV for the exchange of Cu–Fe (5.22 Å). The swap is set against the supercell relaxed without it, which lies 0.30 eV under the undistorted crystal. A lone swap's energy in this crystal may be very different, so nothing here counts as a value. A learned potential (PET-OMat) finds the crystal itself ready to distort, as DFT does, so DFT started from the undistorted crystal. Other minima weren't looked for, and one may be lower.", "The remaining notes are on the crystal's structure and ground state.", "Without a U, the gap in r²SCAN of a compound with moments on an open d shell can be several times too narrow."]}, "run_times": {"this_property": ["The learned potential PET-OMat, relaxations of a supercell with an antisite pair (128 atoms, 5 defect positions): 2.2 min on 16 vCPUs (AMD EPYC).", "r²SCAN relaxation in a fixed cell, 7 runs (128 atoms, 8 k-points, spin-polarised): from 5.5 min (9 steps) to 22 min (10 steps) on 16 vCPUs (Intel Xeon), summing to 97 min.", "r²SCAN single point, 14 runs (spin-polarised): from 20 s (32 atoms, 32 k-points) to 47 min (128 atoms, 36 k-points) on 16 vCPUs, summing to 2.1 h.", "Together these used 60 vCPU-hours.", "Its runs, timed or not, include those on the perfect crystal."]}}